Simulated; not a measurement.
{"formula": "ZrVW", "space_group": "Imma", "property": "magnetic moments under pressure", "method": {"name": "r²SCAN, from cells of slightly less and more volume with the shape and atoms relaxed, at 0 K", "program": "dft", "known_error": "In our tests of r²SCAN on three strongly magnetic metals, the net moment's fall with pressure was within 12% of the measured one in two of them, but three times too small in YFe₂, and in 29 crystals whose d ln m/d ln V was 1 or more, another meta-GGA found no magnetic order in half, and typically differed by a factor of two in the rest."}, "notes": ["The values leave out spin–orbit coupling."], "caution": "The crystal's structure or ground state is in some doubt; see the notes after the results.", "structure": {"cell": {"a": 5.272, "b": 5.334, "c": 7.453}, "sites": [["Zr", "4e", 0, 0.25, 0.625], ["V", "4a", 0, 0, 0], ["W", "4c", 0.25, 0.25, 0.25]], "relaxed_in": "r²SCAN", "starting_structure": "a calculated one from the Materials Project"}, "values": {"log_moment_slope_with_log_volume": 20.8, "hydrostatic_bulk_modulus_GPa": 176}, "ground_state": {"method": "r²SCAN", "program": "dft", "energy_above_hull_meV_per_atom": 11, "magnetic_order": "antiferromagnetic", "kind_of_order_is_decided_in_this_method": false}, "notes_on_the_results": {"notes": ["With 2% less and more volume (steps of 0.02 in ln V), and the shape and atoms relaxed, in the same magnetic order, the pressure changes by +3.71 and −3.34 GPa, which is a bulk modulus of 176 GPa. Each 1% of volume changes a by 0.24%, b by 0.43% and c by 0.33%.", "The integral of the spin density's size, which is 0.18 μB per atom, changes by −40.33% when squeezed and by +42.75% when stretched, so d ln m/d ln V is 20.77.", "The remaining notes are on the crystal's structure and ground state.", "The magnetic order is undecided, since the lowest states are too close to rank with confidence. DFT often gives a metal weak moments that the real one lacks, so this one's may not be real."]}, "run_times": {"this_property": ["r²SCAN relaxation in a fixed cell, 7 runs (6 atoms, 10×10×10 k-mesh, spin-polarised): from 13 s (1 step) to 33 s (3 steps) on 16 vCPUs (AMD EPYC), summing to 2.5 min."]}}